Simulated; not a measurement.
{"formula": "PdAuAl4", "space_group": "P4/mmm", "property": "plasma frequency and Fermi velocity", "method": {"name": "r²SCAN", "program": "The DFT code and BoltzTraP2 26.3.1", "known_error": "In our tests on 28 metals, its plasma frequencies missed the measured ones by 13% in the median and were mostly too high, most of all in the magnets Fe and FeSn, at 1.7 and 2.6 times the measured."}, "notes": ["BoltzTraP2 interpolated the bands from 450 irreducible k-points. The sums over the Fermi surface are at 300 K, without spin–orbit coupling. The plasma frequency is Drude's, unscreened. All electrons are taken to have one mean free path λ, which isn't calculated. Correlations that make electrons heavier are left out."], "values": {"plasma_frequency_eV": 7.65, "rms_fermi_velocity_1e5_m_per_s": 11.1, "resistivity_times_mean_free_path_1e-16_ohm_m2": 9.64, "lowest_plasma_frequency_eV": 7.25, "highest_plasma_frequency_eV": 7.85, "resistivity_times_mean_free_path_along_best_axis_1e-16_ohm_m2": 9.12, "resistivity_times_mean_free_path_along_worst_axis_1e-16_ohm_m2": 10.9}, "structure": {"cell": {"a": 4.211, "c": 5.973}, "sites": [["Pd", "1a", 0, 0, 0], ["Au", "1d", 0.5, 0.5, 0.5], ["Al", "4i", 0, 0.5, 0.2411]], "relaxed_in": "r²SCAN", "starting_structure": "a calculated one from the Alexandria database"}, "ground_state": {"method": "r²SCAN", "program": "dft", "energy_above_hull_meV_per_atom": 12, "magnetic_order": "none"}, "notes_on_the_results": {"notes": ["The plasma frequency is 7.85 eV in the ab plane and 7.25 along c, with a root mean square of 7.65. On their own k-mesh, these sums have 0.32 states per eV and atom at the Fermi level.", "The resistivity times λ is 9.12 × 10⁻¹⁶ Ω m² in the ab plane and 10.9 along c, with a harmonic mean of 9.64."]}, "run_times": {"this_property": ["r²SCAN single point with band energies, 4 runs (6 atoms, 400 k-points): from 7 s (bands at 75 k-points) to 13 s (bands at 320 k-points) on 4 vCPUs (AMD EPYC), summing to 42 s.", "r²SCAN single point with band energies (6 atoms, 400 k-points, bands at 450 k-points): 7 s on 16 vCPUs (AMD EPYC).", "BoltzTraP2, band interpolation and Boltzmann transport, 3 runs (6 atoms): from 8 s (4 bands, 75 irreducible k-points) to 12 s (6 bands, 450 irreducible k-points) on 4 vCPUs (AMD EPYC), summing to 29 s.", "Together these used 6.6 vCPU-minutes."]}}